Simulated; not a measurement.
{"formula": "MgB2", "space_group": "P6/mmm", "property": "the thermal expansion, the Grüneisen parameter, and the volume and bulk modulus when warm", "method": {"name": "quasi-harmonic phonons, starting from the crystal as relaxed in r²SCAN", "program": "The DFT code; the learned potential PET-OMAD; the learned potential PET-MAD; the learned potential PET-OMat", "settings": {"functional": "PBEsol", "axes": false}, "run_in": "PBEsol", "by_quantity": ["bulk modulus: PBEsol, Reuss's bound at 300 K, on the crystal relaxed again in that", "Grüneisen parameter: PBEsol, quasi-harmonic to first order, at 300 K, on the crystal relaxed again in that", "heat capacity: PBEsol, quasi-harmonic to first order, at constant pressure, with the electrons' part, if any, at 300 K, on the crystal relaxed again in that", "linear thermal expansion: PBEsol, quasi-harmonic to first order, at 300 K, on the crystal relaxed again in that; a mean over directions", "mean linear thermal expansion: PBEsol, quasi-harmonic to first order, on the crystal relaxed again in that; a mean over directions"], "in_general": "Phonons at a few wavevectors are calculated with the crystal pulled and pushed, after relaxing it in the chosen functional. Grüneisen's relation gives the expansion, at the volume of 0 K. Further anharmonicity and magnetic disorder are left out. For 50 simple crystals at 300 K, PBEsol and r²SCAN were typically 5–10% off measurement, and one time in ten a quarter off (Adachi, 2009; Corruccini and Gniewek, 1961; others). The DFT code gives the forces and stresses. Our own scripts take the compliance and the phonons by finite differences, and sum over the modes. Learned potentials, on structures that they relaxed, usually guide the choice of wavevectors and swelling.", "caveats": ["Learned potentials only chose its wavevectors and screened its stability.", "This first-order formula was chosen here over the full quasi-harmonic one because it matched measured expansions better, and this crystal may have been among those compared."]}, "structure": {"cell": {"a": 3.068, "c": 3.514}, "sites": [["Mg", "1a", 0, 0, 0], ["B", "2d", "1/3", "2/3", 0.5]], "relaxed_in": "r²SCAN", "starting_structure": "a measured one from the Crystallography Open Database"}, "values": {"mean_linear_thermal_expansion_at_300_K_by_PBEsol_in_10⁻⁶/K": 8.9, "mean_linear_thermal_expansion_from_300_to_1000_K_by_PBEsol_in_10⁻⁶/K": 11.5, "mean_Grüneisen_parameter_at_300_K_by_PBEsol": 1.31, "thermal_pressure_coefficient_at_300_K_by_PBEsol_in_MPa/K": 3.76, "Reuss_bulk_modulus_at_300_K_by_PBEsol_in_GPa": "139.8 (and 146.8 at 0 K without vibrations)", "heat_capacity_at_constant_pressure_at_300_K_by_PBEsol_in_J/(K·mol_of_atoms)": 16.8, "volume_at_300_K_with_vibrations_by_PBEsol_in_Å³_per_atom": "9.63 (and 9.48 without them)", "mean_linear_thermal_expansion_at_300_K_in_the_full_quasi-harmonic_approximation_by_PBEsol_in_10⁻⁶/K": 9.1, "share_of_the_positive_part_of_the_expansion_at_300_K_that_modes_with_a_negative_Grüneisen_parameter_cancel_by_PBEsol_in_%": 0}, "notes_on_the_results": {"notes": ["Thermal expansion, quasi-harmonic to first order, in the DFT code with PBEsol, after relaxing the crystal again in that method, to 9.48 Å³ per atom. The phonons are frozen waves at 8 special wavevectors, in supercells of up to 18 atoms, with the crystal pulled and pushed by up to 0.8%. As a check, a set that samples the zone more coarsely (2 special wavevectors, in supercells of up to 12 atoms) gives a mean coefficient of 8.6 × 10⁻⁶/K and a mean Grüneisen parameter of 1.28. Both sets were chosen by the learned potentials PET-OMAD and PET-MAD, which give 6.0 and 15.4 × 10⁻⁶/K for the mean coefficient, on structures that the potentials relaxed and DFT didn't.", "At 300 K the mean linear coefficient is 8.9 × 10⁻⁶/K. The mean coefficient is 2.2 at 100 K, 6.3 at 200 K, 10.3 at 400 K, 11.2 at 500 K, 12.0 at 700 K, 12.6 at 1000 K and 12.8 at 1300 K, and averages 11.5 from 300 to 1000 K. The modes and the stiffness are kept as at 0 K, so a real crystal's coefficient usually rises further when hot.", "At 300 K the coefficient is the mean Grüneisen parameter, 1.31, times the heat capacity, 2.87 J/(K cm³), over three times the bulk modulus, 141.4 GPa by Reuss's bound, all at the volume that zero-point motion gives at 0 K. The first two multiply to the thermal pressure coefficient, by which the pressure rises at fixed volume: 3.76 MPa/K. The full quasi-harmonic approximation, which lets the crystal soften as it swells and here, as a simplification, takes each frequency as a straight line in the strain, gives 9.1 × 10⁻⁶/K, which is no surer.", "The lowest third of the modes, at 258 cm⁻¹ on average and with 90% of their kinetic energy on Mg, have a Grüneisen parameter of 1.48, and add 4.4 × 10⁻⁶/K to the mean coefficient. For the middle third (460 cm⁻¹, 91% on B) those are 1.13 and 2.6, and for the highest (702 cm⁻¹, 100% on B) 1.27 and 1.8. In the coarser set of wavevectors the parameters differ from these by up to 0.07, and the frequencies by up to 2%. No mode at these wavevectors has a negative Grüneisen parameter.", "Zero-point motion changes the static crystal's volume by +1.26%, and warming to 300 K by a further +0.38%, which makes 9.63 Å³ per atom. That takes the bulk modulus from the static crystal's 146.8 GPa to 139.8. The heat capacity at 300 K is 16.6 J/(K·mol of atoms) at constant volume, and 16.8 at constant pressure. Of each, 0.2 is the electrons'.", "The calculated modes' frequencies follow, in cm⁻¹ at the volume of 0 K, with each one's Grüneisen parameter under an even pressure in brackets. At q = (1/6, 0, 0), which stands for 7.4% of the zone: 111 (1.80), 155 (0.97), 221 (1.24), 361 (1.47), 387 (2.09), 407 (1.33), 581 (2.13), 609 (2.10), 673 (0.63). At q = (1/6, 0, 1/3), which stands for 14.8% of the zone: 210 (1.58), 218 (1.05), 277 (1.90), 327 (1.36), 377 (1.34), 414 (1.60), 589 (2.06), 594 (1.67), 652 (0.74). At M, which stands for 3.7% of the zone: 254 (1.56), 262 (2.25), 330 (1.21), 417 (1.08), 456 (0.70), 480 (0.73), 720 (1.25), 723 (1.56), 747 (0.84). At q = (1/2, 0, 1/3), which stands for 7.4% of the zone: 257 (1.56), 268 (2.09), 311 (0.67), 458 (0.70), 470 (1.16), 524 (0.69), 722 (1.51), 745 (1.29), 752 (0.87). At q = (1/6, 1/6, 0), which stands for 7.4% of the zone: 192 (1.78), 226 (1.35), 291 (1.29), 376 (1.92), 448 (1.00), 528 (1.08), 639 (0.64), 730 (1.57), 769 (1.21). At q = (1/6, 1/6, 1/3), which stands for 14.8% of the zone: 246 (1.56), 246 (1.05), 291 (1.66), 410 (1.57), 439 (0.93), 535 (1.13), 621 (0.53), 719 (1.60), 795 (1.21). At q = (1/3, 1/6, 0), which stands for 14.8% of the zone: 257 (2.18), 262 (1.44), 317 (1.26), 396 (1.25), 526 (0.77), 542 (0.70), 668 (1.05), 750 (1.50), 778 (1.00). At q = (1/3, 1/6, 1/3), which stands for 29.6% of the zone: 268 (1.93), 269 (1.51), 303 (0.83), 448 (1.21), 524 (0.76), 541 (0.65), 675 (1.05), 733 (1.51), 784 (1.04). Here q is in the reciprocal axes of the conventional cell.", "In DFT the crystal is stable at the wavevectors that were calculated, near the volume that zero-point motion gives it, and hasn't been tested elsewhere. The electrons are smeared by 0.25 eV, which can hide an instability that comes from states near the Fermi level. The crystal is stable throughout the zone in the learned potentials PET-OMAD, PET-MAD and PET-OMat, on structures that the potentials relaxed and DFT didn't. Left out are defects, melting and other changes of phase, and any anharmonicity beyond the modes' shift with strain."]}, "run_times": {"this_calculation": ["PBEsol single point, 65 runs: from 1 s (3 atoms, 448 k-points) to 42 s (18 atoms, 160 k-points) on 4 vCPUs (Intel Xeon), summing to 15 min.", "PBEsol relaxation, 2 runs (3 atoms, 5 steps): 3 s (1,584 k-points) and 9 s (9,196 k-points) on 4 vCPUs (Intel Xeon).", "The learned potential PET-OMAD, relaxation, and quasi-harmonic phonons in supercells (3-atom unit cell): 27 s on 4 vCPUs (AMD EPYC).", "The learned potential PET-MAD, relaxation, and quasi-harmonic phonons in supercells (3-atom unit cell): 35 s on 4 vCPUs (AMD EPYC).", "The learned potential PET-OMat, relaxation, and quasi-harmonic phonons in supercells (3-atom unit cell): 27 s on 4 vCPUs (AMD EPYC).", "Together these used 68 vCPU-minutes."]}}